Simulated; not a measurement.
{"formula": "Cs2CuAmCl6", "space_group": "Fm-3m", "property": "electric field gradients and quadrupole couplings", "method": {"name": "r²SCAN+rVV10", "program": "dft", "known_error": "In our tests on 74 crystals, none a known magnet or with a U, 83 quadrupole couplings lay typically 10% from the measured ones, but small ones can be far off, and in four salts with nearly degenerate d orbitals Fe's Mössbauer splittings were mostly 1.6 to 3 times too large."}, "notes": ["The gradients are for atoms at rest. Vzz is the tensor's principal value of largest size. A coupling is the size of eQVzz/h, for the isotope's tabulated quadrupole moment Q (Stone, IAEA, INDC(NDS)-0833, 2021).", "Spin–orbit coupling is left out, which can move the gradients at and beside Am. In our tests it moved some heavy elements' by next to nothing, and Bi's in Bi₂Se₃ by over half.", "The gradients are those of the magnetic state, whose order, uneven filling of the orbitals or slight distortion can give a site a gradient or an asymmetry that the structure's symmetry forbids. Where it makes a site's atoms differ, the largest is given. An NQR line leaves out the hyperfine field of that order, which would split it.", "The remaining notes are on the crystal's structure and ground state.", "Nearly all the compounds of Am from which the hull is built are copies of like elements' compounds, so a missing competing phase is likelier than usual.", "r²SCAN binds monovalent Cu in halides too weakly against divalent Cu and the metal, by 0.3 to 0.5 eV for each Cu atom in our tests against measurement. So it makes the real CuCl, CuBr and CuI unstable, and halides with less Cu too stable.", "A partly filled 5f shell has several states in r²SCAN, and a calculation can end in one that is up to 0.1 eV per atom above the lowest, with another gap and another ranking of the magnetic orders. In our tests against measurement, r²SCAN bound trivalent americium too weakly, by about 0.8 eV for each Am atom, and tetravalent by 0.4. So it can make americium divalent where it really isn't.", "The ground state's moments on americium are the spins alone, without the orbital moments that spin–orbit coupling brings. In trivalent americium, the usual kind, the orbital moment cancels the spin, so americium may really have no moment.", "r²SCAN puts the filled 5f levels of americium too high and the empty ones too low, which can close a gap, and then makes its magnetic order unreliable.", "Without a U, r²SCAN+rVV10 can turn an insulating oxide or halide with moments into a metal.", "r²SCAN+rVV10 can give a metal moments that are too large, or that the real one lacks, and can choose the wrong order."], "caution": "Some of these results are doubtful; see the notes after them.", "structure": {"cell": {"a": 10.426}, "sites": [["Cs", "8c", 0.25, 0.25, 0.25], ["Cu", "4a", 0, 0, 0], ["Am", "4b", 0.5, 0.5, 0.5], ["Cl", "24e", 0.2391, 0, 0]], "relaxed_in": "r²SCAN+rVV10", "starting_structure": "a guess, made by putting other elements into another crystal's structure, with its cell estimated from like compounds, by learned potentials and a fit to DFT's volumes"}, "values": {"sites": {"Cs": {"Vzz_1e21_V_per_m2": -0.22, "asymmetry": 0.0, "isotope": "133Cs", "quadrupole_coupling_size_MHz": 0.018, "highest_NQR_line_MHz": 0.004}, "Cu": {"Vzz_1e21_V_per_m2": -0.47, "asymmetry": 0.0, "isotope": "63Cu", "quadrupole_coupling_size_MHz": 2.5, "highest_NQR_line_MHz": 1.25}, "Am": {"Vzz_1e21_V_per_m2": null}, "Cl": {"Vzz_1e21_V_per_m2": 6.93, "asymmetry": 0.04, "Vzz_axis": "along ⟨100⟩ (along its bonds to Am and Cu)", "isotope": "35Cl", "quadrupole_coupling_size_MHz": 13.7, "highest_NQR_line_MHz": 6.85}}}, "ground_state": {"method": "r²SCAN+rVV10", "program": "dft", "energy_above_hull_meV_per_atom": 11, "magnetic_order": "ferromagnetic"}, "notes_on_the_results": {"notes": ["In 10²¹ V/m², Vzz comes out as +2.75 (asymmetry 0.00) at Am. That isn't given as a value, since the f shell may be partly filled, and this calculation can't be relied on for which of its orbitals are filled.", "Among the atoms of Cl, Vzz lies along 3 different directions.", "By Löwdin's projections, Cl's p orbital along the axis of Vzz holds 1.76 electrons, and the two across it 1.84 each on average. These counts move charge from anions to cations, so they compare only between sites with like neighbours, and to about 0.03 electron. In our tests an imbalance of under 0.2 electron followed the gradient poorly.", "At Cs and Cu, a coarser mesh of k-points may change the gradient by up to a quarter, or by 0.04 × 10²¹ V/m² where it is small.", "The remaining notes are on the crystal's structure and ground state.", "A distortion to a lower symmetry strains the crystal by up to 0.7% and shifts atoms by up to 0.02 Å, which is averaged out in the structure that is given."]}, "run_times": {"this_property": ["r²SCAN+rVV10 single point with electric field gradients, 2 runs (10 atoms, spin-polarised): 43 s (9×9×9 k-mesh) and 59 s (11×11×11 k-mesh) on 16 vCPUs.", "r²SCAN+rVV10 single point (10 atoms, 7×7×7 k-mesh, spin-polarised): 32 s on 16 vCPUs (Intel Xeon).", "Together these used 36 vCPU-minutes."]}}